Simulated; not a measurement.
{"formula": "LaZnTl", "space_group": "P6_3/mmc", "property": "phonon spectrum", "method": {"name": "harmonic phonons by finite displacements in r²SCAN", "program": "Our DFT code for the forces and phonopy 4.13 for the interpolation, with our own scripts for the force constants and sums", "known_error": "In our tests of r²SCAN, 11 of 136 crystals with a measured structure had an imaginary mode, and in 7 crystals whose lowest mode was at 20i to 73i cm⁻¹, VASP's lay within 9 cm⁻¹ of it."}, "notes": ["The force constants are from frozen waves at 8 distinct wavevectors, on a superlattice that is at least 16 Å across.", "The electrons are smeared by 0.15 eV, which weakens any anomaly that comes from the Fermi surface.", "The zone's boundary is listed only where a wave doubles the cell.", "The k-points can move a metal's low modes far: in our tests a denser mesh raised one by half in one metal, and made a large imaginary one real in another.", "The spectrum is that of this magnetic state, and weak moments that the real metal lacks could hide an instability.", "The dispersion's lines are in the reciprocal axes of the conventional cell, and run from Γ up to the wave that doubles the primitive cell. A point with * is interpolated, which is least sure for the lowest branches, and can make a real mode imaginary.", "A negative frequency is an imaginary one.", "The vibrations are calculated without spin–orbit coupling, which can shift them with such heavy atoms.", "The remaining notes are on the crystal's structure and ground state.", "A real form can lie above another if it is made at high pressure or temperature. DFT can also misrank two forms, as r²SCAN puts rutile above anatase, and hcp Co above bcc."], "caution": "Some of these results are doubtful; see the notes after them.", "values": {"has_imaginary_modes": true, "most_imaginary_frequency_cm-1": -96, "most_imaginary_at": "Γ", "highest_frequency_cm-1": 170, "optical_frequencies_at_gamma_cm-1": [-96, 44, 52, 66, 66, 86, 86, 87, 107, 107, 127, 159, 159, 160, 160], "frequencies_at_zone_boundary_cm-1": {"M": [-47, -31, 56, 56, 62, 67, 71, 80, 84, 87, 88, 94, 96, 122, 149, 159, 159, 166], "A": [20, 20, 40, 40, 44, 44, 44, 44, 100, 100, 100, 100, 103, 103, 161, 161, 161, 161], "L": [26, 26, 37, 37, 64, 64, 74, 74, 84, 84, 90, 90, 111, 111, 154, 154, 163, 163]}, "dispersion_cm-1": {"(ζ, 0, 0)": {"ζ = 0": [-96, 0, 0, 0, 44, 52, 66, 66, 86, 86, 87, 107, 107, 127, 159, 159, 160, 160], "ζ = 1/8*": [-90, 23, 23, 36, 38, 50, 67, 68, 86, 87, 88, 103, 103, 125, 158, 159, 160, 161], "ζ = 1/4*": [-73, 14, 41, 43, 50, 68, 69, 73, 83, 87, 91, 96, 97, 119, 157, 159, 159, 163], "ζ = 3/8*": [-56, -23, 52, 54, 57, 67, 73, 81, 86, 89, 90, 90, 94, 118, 153, 159, 159, 165], "ζ = 1/2": [-47, -31, 56, 56, 62, 67, 71, 80, 84, 87, 88, 94, 96, 122, 149, 159, 159, 166]}, "(ζ, ζ, 0)": {"ζ = 0": [-96, 0, 0, 0, 44, 52, 66, 66, 86, 86, 87, 107, 107, 127, 159, 159, 160, 160], "ζ = 1/6": [-67, -8, 45, 48, 51, 68, 72, 80, 82, 90, 91, 93, 95, 117, 154, 158, 162, 163], "ζ = 1/4*": [-48, -27, 54, 55, 61, 69, 70, 79, 80, 93, 93, 94, 103, 110, 150, 153, 163, 167], "ζ = 1/3": [-36, -36, 56, 56, 65, 69, 69, 72, 80, 96, 97, 97, 108, 108, 149, 149, 161, 170], "ζ = 1/2": [-47, -31, 56, 56, 62, 67, 71, 80, 84, 87, 88, 94, 96, 122, 149, 159, 159, 166]}, "(0, 0, ζ)": {"ζ = 0": [-96, 0, 0, 0, 44, 52, 66, 66, 86, 86, 87, 107, 107, 127, 159, 159, 160, 160], "ζ = 1/8*": [-91, 12, 12, 13, 45, 52, 63, 63, 87, 88, 88, 106, 106, 125, 160, 160, 160, 160], "ζ = 1/4*": [-75, 24, 24, 24, 44, 52, 58, 58, 90, 92, 92, 105, 105, 120, 160, 160, 161, 161], "ζ = 3/8*": [-48, 33, 34, 34, 40, 49, 52, 52, 95, 96, 96, 103, 103, 112, 161, 161, 161, 161], "ζ = 1/2": [20, 20, 40, 40, 44, 44, 44, 44, 100, 100, 100, 100, 103, 103, 161, 161, 161, 161]}}, "density_of_states": {"bin_width_cm-1": 10, "percent_of_modes": [0, 2, 2, 4, 5, 6, 9, 9, 11, 13, 5, 4, 0, 0, 1, 10, 11], "percent_imaginary": 7.1}, "mean_frequency_cm-1": null, "zero_point_energy_meV_per_atom": null, "vibrational_entropy_J_per_K_mol_atoms": null, "isochoric_heat_capacity_J_per_K_mol_atoms": null}, "structure": {"cell": {"a": 4.763, "c": 8.003}, "sites": [["La", "2a", 0, 0, 0], ["Zn", "2c", "1/3", "2/3", 0.25], ["Tl", "2d", "1/3", "2/3", 0.75]], "relaxed_in": "r²SCAN", "starting_structure": "a calculated one from the Materials Project"}, "ground_state": {"method": "r²SCAN", "program": "our DFT code", "energy_above_hull_meV_per_atom": 45, "magnetic_order": "ferromagnetic", "kind_of_order_is_decided_in_this_method": false}, "notes_on_the_results": {"notes": ["Those differ slightly, which adds to the error of any difference between the runs, and can by itself fail a check.", "The imaginary modes weren't calculated again with more k-points, although too few can make one where the bands are steep.", "There are imaginary modes at 4 of the 8 wavevectors that were calculated. The lowest calculated mode is 96i cm⁻¹ at Γ. It has 70% of its kinetic energy on Zn and 30% on Tl, and moves the atoms mostly along c. Zn moves furthest. So in r²SCAN the crystal would distort at 0 K, but that functional can invent such a mode in a magnetic metal. In our test it gave a stable ferromagnet (hcp Co) a mode of about 250i cm⁻¹ in two codes, where PBEsol has a real one at 266 cm⁻¹.", "The sums over the modes don't count as values, since they need every mode to be real. With every imaginary mode, which is 7.1% of all, taken as a real one of the same size, the sums over the zone give a mean frequency of 90 cm⁻¹, a zero-point energy of 16.8 meV per atom, and at 298 K an entropy of 49.7 and a heat capacity of 24.5 J/(K·mol of atoms). The lowest gap in the spectrum runs from 127 to 148 cm⁻¹.", "The forces are those of its calculated ferromagnetic order at 0 K.", "The remaining notes are on the crystal's structure and ground state.", "The crystal lies 45 meV per atom above another structure of this formula, one from OQMD in space group P6_3mc.", "DFT often gives a metal weak moments that the real one lacks, so this one's may not be real."]}, "run_times": {"this_property": ["Our DFT code, r²SCAN single point (6 atoms, 648 k-points, spin-polarised): 96 s on 4 vCPUs (Intel Xeon).", "Our DFT code, r²SCAN single point, 19 runs (spin-polarised): from 65 s (6 atoms, 648 k-points) to 6.9 min (18 atoms, 6×6×6 k-mesh) on 16 vCPUs (Intel Xeon), summing to 70 min.", "Our DFT code, r²SCAN single point, 7 runs (36 atoms, 108 k-points, spin-polarised): 14 to 35 min each on 16 vCPUs, summing to 3.0 h.", "phonopy, phonon spectrum and thermal properties from given force constants (6 atoms): 1 s on 4 vCPUs (AMD EPYC).", "phonopy, phonon density of states from given force constants (6 atoms): 2 s on 4 vCPUs (AMD EPYC).", "phonopy, phonon dispersion from given force constants (6 atoms): 1 s on 4 vCPUs (AMD EPYC).", "Together these used 67 vCPU-hours."]}}